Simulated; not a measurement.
{"formula": "Zn2GeSiP4", "space_group": "I-4", "property": "point defect", "of": {"defect": "Ge on Zn's site", "site": ["Zn", "2a", 0, 0, 0]}, "method": {"name": "r²SCAN supercell at one k-point, searched from several starting structures in PBEsol, corrected for its size, and set against HSE06's band edges", "program": "VASP 6.6.1, with our DFT code for the band edges and the permittivity, and pydefect 0.10.1 for the correction"}, "notes": ["Charges from +2 to 0 were calculated, in a supercell of 48 atoms whose images lie 10.1 Å apart. There, at one mean-value k-point, away from Γ, VASP relaxed eleven defect structures with PBEsol, and then, with r²SCAN, the best at each charge that the defect held. A relaxation stops, often at its first step in the second functional, once it is predicted to gain under 4 meV more in the first or 8 meV in the second, and that gain is counted. One that runs out of steps may have up to 50 meV left. The size correction (after Kumagai and Oba) uses a static permittivity of 11.7 to 11.9 by axis. Of two sites it is on the one that is lowest at a charge of +2, by 0.05 eV in PBEsol. Its other charges were started only there, and on another site its levels may differ.", "Only the nearest neighbours are listed, so longer bonds may be left out.", "The remaining notes are on the crystal's structure and ground state.", "The gap in r²SCAN is typically 20 to 30% too narrow, by our tests."], "caution": "Some of these results are doubtful; see the notes after them.", "structure": {"cell": {"a": 5.413, "c": 10.595}, "sites": [["Zn", "2a", 0, 0, 0], ["Zn", "2c", 0, 0.5, 0.25], ["Ge", "2b", 0, 0, 0.5], ["Si", "2d", 0, 0.5, 0.75], ["P", "8g", 0.2395, 0.2563, 0.6277]], "relaxed_in": "r²SCAN", "starting_structure": "a calculated one from the Open Quantum Materials Database"}, "values": {"host_band_gap_eV": 1.89, "stable_charges": [2, 1, 0], "further_charges_may_be_stable": true, "transition_levels": [{"charges": "+2/+1", "above_valence_band_eV": 1.19, "below_conduction_band_eV": 0.7}, {"charges": "+1/0", "above_valence_band_eV": 1.47, "below_conduction_band_eV": 0.42}], "formation_energy_with_fermi_level_at_valence_band_top_eV": {"+2": -0.95, "+1": 0.23, "0": 1.71}, "formation_energy_with_fermi_level_in_mid_gap_eV": 0.94, "growth_for_these_energies": {"favours_the_defect": "most", "chemical_potentials_from_elements_at_0_K_eV": {"Ge": 0.0, "Zn": -1.06}, "in_equilibrium_with": ["solid ZnGeP₂ from the Materials Project", "solid GeP from the Materials Project"]}, "opposite_growth": {"chemical_potentials_from_elements_at_0_K_eV": {"Ge": -0.17, "Zn": -0.2}, "in_equilibrium_with": ["solid ZnGeP₂ from the Materials Project", "solid ZnP₂ from the Materials Project", "solid Zn₃P₂ from the Materials Project"], "adds_to_formation_energy_eV": 1.03}, "unpaired_electrons": {"+2": 0, "+1": 1, "0": 0}, "capture_of_a_carrier": {"charge_before": 1, "captures": "hole", "zero_phonon_line_eV": 1.19, "relaxation_energy_eV": 0.24, "mean_phonon_energy_meV": 38, "huang_rhys_factor": 6.3, "classical_barrier_to_nonradiative_capture_eV": 0.94, "emission_peak_if_radiative_eV": 0.95, "emission_width_at_300_K_eV": 0.28}}, "ground_state": {"method": "r²SCAN", "program": "our DFT code", "energy_above_hull_meV_per_atom": 0, "magnetic_order": "none"}, "notes_on_the_results": {"notes": ["Aligned by the mean electrostatic potential, HSE06's valence-band top lies 0.30 eV below r²SCAN's, and its conduction-band bottom 0.17 eV above r²SCAN's, whose gap is 1.41 eV with the supercell's settings. Unless it is said below, a deep level stays put while those edges move, so its depth changes by that edge's shift.", "At a charge of +2, it has 4 P at 2.36 Å, where Zn had 4 P at 2.36 Å. At a charge of +1, with one unpaired electron and 58% of the atoms' spin on one Ge and two P, it has 4 P at 2.42 Å, where Zn had 4 P at 2.36 Å. At a charge of 0, it has 4 P at 2.47 to 2.51 Å, where Zn had 4 P at 2.36 Å, and lies 0.3 Å off the site.", "At a charge of +1 the defect can capture a hole from the valence-band top, which frees 1.19 eV. The atoms then move, by 1.7 amu^½ Å in mass-weighted distance, and give 0.24 eV to phonons, so the emission peaks at 0.95 eV. Of that relaxation, 0.03 eV is the correction for the cell's size, mostly for the ions' polarisation beyond it. The motion and its forces are only those within the cell. By the forces that set off that motion, the phonons' mean energy is 38 meV, and so the Huang–Rhys factor is 6.3. That makes the band 0.22 eV wide at half its height in the cold, and 0.28 eV at 300 K. The two states' parabolas cross 0.94 eV up, which is the classical barrier to capture without light. Any error in HSE06's gap passes into these energies. Stiff modes rule the phonons' mean energy, so the Huang–Rhys factor is a lower bound. In our tests in GaN, this method's emission peaks were 0.15 to 0.9 eV too low.", "No run was made at a negative charge, since the search stops where PBEsol shows no level of the defect's own for more electrons, so such a state isn't ruled out.", "With the Fermi level less than 0.48 eV above the valence-band top its energy is below zero, so it would form until it had pushed the Fermi level back."], "on_the_method": {"known_error": "This sort of defect wasn't checked systematically, but donors' levels deeper than 0.1 eV were 0.4 eV from measured ones on average, and anion vacancies' 0.6 eV; formation energies were 0.5 eV off for Schottky and Frenkel pairs, nearly all in halides, and a like calculation of neutral oxygen vacancies was 0.8 eV off."}}, "run_times": {"this_property": ["Our DFT code, r²SCAN single point (8 atoms, 75 k-points): 7 s on 4 vCPUs (AMD EPYC).", "Our DFT code, HSE06 single point with band energies, 2 runs (8 atoms, 5×5×5 k-mesh): 62 s (bands at 1 k-point) and 91 s (bands at 3 k-points) on 16 vCPUs (AMD EPYC).", "Our DFT code, r²SCAN single point with band energies (8 atoms, 128 k-points, bands at 4 k-points): 10 s on 4 vCPUs (AMD EPYC).", "Our DFT code, r²SCAN DFPT Γ-point phonons, permittivity and Born charges with their ground state (8 atoms, 5×5×5 k-mesh, further k-points of its own for the field's response): 27 s on 16 vCPUs (AMD EPYC).", "pydefect, finite-size charge corrections, 14 runs: 2 to 3 s each on 4 vCPUs, summing to 30 s.", "Its runs, timed or not, include those on the perfect crystal, and any on an element, but not those behind its hull of competing phases."]}}